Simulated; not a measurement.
{"material": "amorphous As₄₀Se₄₃Te₁₇", "nominal_atomic_percent": {"As": 40.0, "Se": 43.0, "Te": 17.0}, "how_its_cells_were_made": "A learned potential (a NEP) cooled 6 melts of about 100 atoms (starting temperature 1200 K) at 0.7 K/ps, under 0.3 GPa, and another, PET-MAD, annealed them. VASP, in r²SCAN+rVV10 without spin, then relaxed each glass's atoms and volume at 0 K. The melts were cooled under a load, which was chosen to bring six trial glasses near their measured densities. So fast a quench leaves more disorder than a real glass has, and the composition may really crystallise or unmix.", "cell": "Number 3 of 6. One cell's values scatter about the glass's.", "atoms_in_the_cell": {"As": 40, "Se": 43, "Te": 17}, "structure": {"method": "A learned potential's quench, last relaxed in r²SCAN+rVV10 by our DFT code.", "cubic_cell_side_angstrom": 14.485, "positions_angstrom": {"As": [[11.58, 6.08, 4.12], [7.63, 2.43, 10.08], [12.51, 12.74, 2.65], [8.03, 13.19, 9.34], [3.91, 0.25, 5.75], [4.28, 10.3, 10.88], [7.68, 3.52, 3.41], [13.4, 3.56, 1.11], [1.47, 7.81, 10.73], [2.41, 2.16, 6.36], [12.62, 14.15, 6.15], [5.81, 12.68, 8.36], [4.07, 12.94, 13.39], [8.29, 10.44, 6.56], [12.32, 4.17, 11.89], [12.58, 2.96, 5.51], [8.7, 7.61, 4.78], [4.04, 8.45, 4.23], [12.39, 14.24, 13.94], [9.32, 1.65, 3.47], [3.84, 1.47, 0.26], [13.43, 9.44, 1.18], [2.15, 6.82, 4.81], [12.64, 5.45, 8.39], [7.71, 6.44, 9.04], [10.7, 11.08, 6.28], [11.14, 11.68, 8.64], [10.32, 1.82, 1.19], [11.42, 10.99, 12.96], [13.96, 10.07, 4.71], [5.81, 5.92, 5.45], [4.52, 10.04, 1.02], [12.56, 7.1, 0.86], [3.03, 3.78, 3.07], [7.59, 11.2, 12.33], [4.46, 5.85, 10.74], [8.26, 11.21, 0.26], [12.88, 7.69, 12.04], [5.97, 1.73, 3.04], [9.77, 3.55, 9.53]], "Se": [[13.46, 10.04, 12.09], [10.27, 13.89, 0.6], [14.32, 6.67, 13.72], [5.61, 2.02, 5.38], [5.25, 8.12, 6.28], [7.64, 14.47, 3.01], [13.24, 12.69, 8.01], [3.52, 5.06, 5.73], [1.78, 5.81, 2.66], [4.12, 12.71, 10.96], [6.2, 7.6, 10.47], [10.95, 7.73, 5.79], [10.53, 4.17, 5.19], [8.12, 9.87, 4.21], [11.98, 13.06, 11.87], [2.87, 10.95, 13.95], [1.29, 9.74, 6.34], [11.16, 4.41, 0.92], [2.02, 10.09, 10.08], [0.57, 1.14, 7.55], [11.58, 1.64, 7.21], [14.4, 12.35, 4.18], [3.18, 7.16, 12.38], [11.01, 7.82, 13.64], [4.93, 2.76, 12.95], [2.32, 0.09, 13.51], [10.42, 13.32, 5.52], [3.12, 14.21, 3.58], [0.66, 9.02, 2.85], [8.1, 0.87, 8.3], [7.02, 12.47, 6.27], [11.08, 2.27, 11.08], [8.08, 8.85, 0.6], [13.78, 12.61, 0.59], [13.98, 4.67, 6.55], [5.79, 10.35, 8.96], [14.0, 4.54, 10.17], [2.19, 3.11, 0.82], [9.73, 6.81, 2.73], [9.58, 10.12, 11.48], [1.35, 2.41, 4.18], [12.69, 1.54, 2.09], [6.16, 11.82, 1.28]], "Te": [[13.68, 7.88, 8.1], [5.6, 6.72, 2.95], [11.35, 9.04, 9.16], [2.81, 11.78, 6.41], [4.02, 1.4, 9.32], [5.87, 8.38, 13.91], [9.3, 5.68, 10.99], [14.07, 2.72, 13.14], [7.84, 13.79, 11.9], [2.64, 6.4, 8.86], [3.05, 3.08, 11.28], [3.93, 11.75, 3.89], [11.43, 10.3, 2.62], [6.29, 4.18, 8.59], [8.05, 2.14, 14.09], [1.93, 14.09, 9.17], [7.86, 4.45, 0.93]]}}, "density": {"method": "The volume that VASP's r²SCAN+rVV10 gave after the learned potential's quench.", "known_error": "It was about 4% under the measured density in 32 chalcogenide glasses and films.", "g_per_cm3": 4.68}, "thermal_conductivity": {"method": "Calculated by the harmonic theory of Allen and Feldman, in r²SCAN+rVV10 without spin, by our plane-wave PAW DFT code. That relaxed the cell's atoms again at its volume, to 0.003 eV/Å, and found its force constants by perturbation theory, at 300 eV and Γ. They were interpolated to 4×4×4 wavevectors. The long-ranged forces of the Born charges are left out in this cell, where the filled and empty levels at that k-point, which may be a defect's, lie within 0.5 eV, and the levels there are smeared by 0.05 eV. A mode's diffusivity sums its couplings to the others by the heat flux, and we gave that sum's delta function a Gaussian's standard deviation of 0.36 meV, which is four spacings of the lower half of the modes. The modes have Bose–Einstein statistics, and the structure is frozen at every temperature. Anharmonicity, the long free paths of sound waves, any electrons' heat and a film's interfaces are left out.", "known_error": "It usually reads low, and it failed its check on changes. For about 35 chalcogenide glasses and films at room temperature, it gave a median of about 0.75 of the measured value, and 0.6 to 1.15 for eight in ten. Most bulk selenides read about 0.7, as did Ge₂Sb₂Te₅, the best-measured film, while one laboratory's films and two Te-rich glasses mostly read high. It followed the changes among bulk Ge–Ga–Se glasses, but among like tellurides it did worse than assuming none. Other temperatures are unchecked, and many such glasses soften or crystallise below 600 K.", "at_300_k_w_per_m_k": 0.133, "along_x_y_and_z_at_300_k_w_per_m_k": [0.11, 0.163, 0.128], "by_temperature_w_per_m_k": {"100 K": 0.123, "150 K": 0.129, "200 K": 0.131, "250 K": 0.133, "300 K": 0.133, "400 K": 0.134, "500 K": 0.134, "600 K": 0.135}}, "run_times": ["r²SCAN+rVV10 relaxation, perturbation theory and Allen–Feldman sums in our DFT code (100 atoms): 1,045 s on 16 vCPUs (AMD EPYC)."]}